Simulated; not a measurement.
{"formula": "CuAgAuGa", "space_group": "F-43m", "property": "relaxed structure and formation energy", "method": {"name": "r²SCAN", "program": "dft", "known_error": "On alloys and other crystals with few anions or none in our tests, it missed measured formation enthalpies by 0.05 eV per atom and volumes by 1.5% on average. Its competing phases and elements may have used any of our builds. Put on one zero, their energies agreed within 0.13 meV per atom in nine of ten, but about one magnetic run in fifty ended in another state."}, "notes": ["A learned potential took the relaxation's first steps, and DFT finished it. No distortion of lower symmetry was looked for, except any that an order of spins or orbitals brings, so the crystal may be unstable against one.", "The values with spin–orbit coupling rest on a further run, with no atom moved. All the others leave it out.", "The hull is built from a list of measured and predicted phases of these elements, in the same method. Most of those were relaxed by a learned potential and then loosely by DFT, which in a few left the potential's cell as it was.", "In our tests the cohesive energies of 22 transition metals missed by 0.4 eV per atom on average, and a compound carries its elements' errors in proportion.", "The states at the Fermi level are averaged over about 0.1 eV.", "The formation energy is relative to fcc Cu, fcc Ag, fcc Au and α-Ga.", "Our list of phases has no other structure of this formula, so none was compared."], "values": {"formation_energy_eV_per_atom": -0.038, "energy_above_hull_meV_per_atom": 89, "cohesive_energy_eV_per_atom": 3.29, "band_gap_eV": 0.0, "states_at_fermi_level_per_eV_per_atom": 0.26, "unenhanced_sommerfeld_coefficient_mJ_per_K2_per_mol_of_atoms": 0.62, "density_g_per_cm3": 11.89, "volume_Å3_per_atom": 15.3, "magnetic_order": "none", "formation_energy_with_spin_orbit_eV_per_atom": -0.046, "band_gap_with_spin_orbit_eV": 0.0, "states_at_fermi_level_with_spin_orbit_per_eV_per_atom": 0.26, "dimensions_of_bonding": 3, "is_polar": false, "nearest_neighbours_Å": {"Ag–Ga": 2.71, "Cu–Au": 2.71}, "neighbours": {"Cu": "4 Au at 2.71 Å, 4 Ag at 2.71 Å and 6 Ga at 3.13 Å", "Ag": "4 Ga at 2.71 Å, 4 Cu at 2.71 Å and 6 Au at 3.13 Å", "Au": "4 Cu at 2.71 Å, 4 Ga at 2.71 Å and 6 Ag at 3.13 Å", "Ga": "4 Ag at 2.71 Å, 4 Au at 2.71 Å and 6 Cu at 3.13 Å"}, "lowest_mixture_of_other_formulas": [{"formula": "Ag3Au", "space_group": "Pm-3m", "share_of_atoms": 0.333, "formation_energy_eV_per_atom": -0.059, "structure_is_from": "the Materials Project"}, {"formula": "AuGa", "space_group": "Pnma", "share_of_atoms": 0.333, "formation_energy_eV_per_atom": -0.219, "structure_is_from": "the Materials Project"}, {"formula": "Cu3Ga", "space_group": "P6_3/mmc", "share_of_atoms": 0.333, "formation_energy_eV_per_atom": -0.105, "structure_is_from": "the Materials Project"}], "energy_above_that_mixture_meV_per_atom": 89}, "structure": {"cell": {"a": 6.256}, "sites": [["Cu", "4a", 0, 0, 0], ["Ag", "4c", 0.25, 0.25, 0.25], ["Au", "4d", 0.75, 0.75, 0.75], ["Ga", "4b", 0.5, 0.5, 0.5]], "relaxed_in": "r²SCAN", "before_relaxation": {"source": "a calculated one from the Alexandria database", "space_group": "F-43m", "cell": {"a": 6.346}, "sites": [["Cu", "4a", 0, 0, 0], ["Ag", "4c", 0.25, 0.25, 0.25], ["Au", "4d", 0.75, 0.75, 0.75], ["Ga", "4b", 0.5, 0.5, 0.5]]}}, "notes_on_the_results": {"notes": ["No lower state came from starting with parallel spins."]}, "run_times": {"relaxation_and_ground_state": ["The learned potential PET-MAD, first guess at the structure, which DFT may not use (4 atoms): 15 s on 4 vCPUs (Intel Xeon).", "r²SCAN single point, 4 runs (4 atoms): from 7 s (8×8×8 k-mesh, spin-polarised, light settings) to 9 s (5×5×5 k-mesh, spin-polarised) on 4 vCPUs (Intel Xeon), summing to 32 s.", "r²SCAN relaxation, 2 runs (4 atoms): 9 s (9×9×9 k-mesh, 5 steps) and 15 s (15×15×15 k-mesh, 4 steps) on 4 vCPUs (AMD EPYC).", "r²SCAN single point with band energies (4 atoms, 9×9×9 k-mesh, bands at 132 k-points): 10 s on 4 vCPUs (Intel Xeon).", "r²SCAN single point with density of states (4 atoms, 13×13×13 k-mesh): 11 s on 4 vCPUs (Intel Xeon).", "r²SCAN+SOC single point with density of states (4 atoms, 13×13×13 k-mesh): 12 s on 16 vCPUs (AMD EPYC).", "Together these used 9.3 vCPU-minutes."]}}